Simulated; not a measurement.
{"formula": "MnAl2O4", "space_group": "Fd-3m", "property": "relaxed structure and ground state", "method": {"name": "optB88-vdW", "program": "VASP 6.6.1", "in_general": "The crystal is relaxed with density functional theory in VASP, a plane-wave PAW code, using optB88-vdW, a nonlocal van der Waals functional, with spin. DFT starts from a learned potential's guess (PET-MAD or PET-OMat) where that lies near the starting structure, and from the starting structure too where the guess goes far. A few collinear magnetic orders are tried wherever a moment survives, and the relaxation keeps the starting symmetry unless such an order lowers it. All this is at 0 K, for perfectly ordered crystals, without zero-point energy, spin–orbit coupling or a Hubbard U. VASP gives the energies, forces and stresses, and our own optimiser moves the atoms and the cell, with the stress corrected for the finite cutoff.", "caveats": ["This functional's exchange is a GGA's, which makes a magnetic insulator's gap far too narrow, or closes it. In our test rev-vdW-DF2 gave NiCl₂ 1.0 eV, where HSE06 gave 4.2."]}, "notes": ["This functional's exchange is a GGA's, which makes a magnetic insulator's gap far too narrow, or closes it. In our test rev-vdW-DF2 gave NiCl₂ 1.0 eV, where HSE06 gave 4.2."], "values": {"volume_Å3_per_atom": 9.99, "density_g_per_cm3": 4.1, "formation_energy_eV_per_atom": -2.853, "band_gap_eV": 2.48, "least_direct_gap_eV": 2.48, "magnetic_order": "antiferromagnetic", "net_spin_moment_μB_per_formula_unit": 0.0, "largest_atomic_spin_moment_μB": 3.86}, "structure": {"origin_choice": 2, "cell": {"a": 8.241}, "sites": [["Mn", "8a", 0.125, 0.125, 0.125], ["Al", "16d", 0.5, 0.5, 0.5], ["O", "32e", 0.266, 0.266, 0.266]], "relaxed_in": "optB88-vdW", "starting_structure": "a calculated one from the Materials Project", "before_relaxation": {"space_group": "Fd-3m", "origin_choice": 2, "cell": {"a": 8.187}, "sites": [["Mn", "8a", 0.125, 0.125, 0.125], ["Al", "16d", 0.5, 0.5, 0.5], ["O", "32e", 0.2664, 0.2664, 0.2664]]}}, "notes_on_the_results": {"notes": ["Relaxed MnAl₂O₄: space group Fd-3m, 14 atoms in the primitive cell, 9.99 Å³ per atom, 4.10 g/cm³", "Neighbours: Mn has 4 O at 2.01 Å [MnO₄ tetrahedron]. Al has 6 O at 1.94 Å [AlO₆ octahedron, angles 82 to 98°]. O has 3 Al at 1.94 Å and 1 Mn at 2.01 Å. The shortest Al–Al distance is 2.91 Å, Mn–Al 3.42 Å and Mn–Mn 3.57 Å.", "Formation energy: −2.853 eV per atom, from antiferromagnetic γ-Mn (space group I4/mmm, not its usual form), fcc Al (space group Fm-3m) and O₂ molecules.", "Magnetism: antiferromagnetic, with no net moment. Spins are opposed in all of the Mn–Mn pairs at 3.57 Å. The spins form alternating (100) layers, 2.1 Å apart. The moments within atomic spheres, whose radii are about 0.4 of each atom's shortest bond and so grow with it, are Mn ±3.86, O ±0.05 μB.", "This is the lowest state found from five collinear starts. On the structure relaxed from parallel spins, rougher runs with fewer k-points give the states these energies in meV per Mn, by the share of Mn–Mn pairs that are opposed: this order (all at 3.57 Å), −55; 3/4 at 3.57 Å, −45; half at 3.57 Å, −33; 1/4 at 3.57 Å, −18.5; parallel, 0. With the full k-points, and relaxed only where that promised a gain, this state lies 55 meV per Mn below parallel spins. This order promised next to none, so its structure is the one to which the parallel start relaxed.", "Band gap (optB88-vdW): 2.48 eV, direct, at Γ. The valence bands are as high at a point near k = (0.29, 0.29, 0), to within 0.01 eV. Here k is in the reciprocal axes of the conventional cell."]}, "run_times": {"this_calculation": ["VASP, optB88-vdW single point, 6 runs (14 atoms, spin-polarised): from 23 s (3×3×3 k-mesh, light settings) to 61 s (5×5×5 k-mesh) on 16 vCPUs (AMD EPYC), summing to 4.5 min.", "VASP, optB88-vdW single point, 3 runs (28 atoms, 32 k-points, spin-polarised, light settings): 84 s to 2.1 min each on 32 vCPUs, summing to 5.0 min.", "The learned potential PET-OMat, finite-difference Hessian to precondition DFT's relaxation (14 atoms): 11 s on 4 vCPUs (AMD EPYC).", "VASP, optB88-vdW relaxation (14 atoms, 3×3×3 k-mesh, spin-polarised, 3 steps): 1.9 min on 16 vCPUs (AMD EPYC).", "VASP, optB88-vdW single point with band energies (14 atoms, 5×5×5 k-mesh, bands at 42 k-points, spin-polarised): 2.3 min on 16 vCPUs (AMD EPYC).", "Together these used 5.0 vCPU-hours."]}}